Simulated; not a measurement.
{"subject": "Diffusion of one P adatom on bare NiAl(110)", "series": ["Adatoms on bare NiAl(110), in which the adatom changes", "P adatoms on bare faces of compounds and semiconductors, in which the substrate changes"], "substrate": "The cell has Al₃₂Ni₃₂ and one adatom, in 11.43 × 9.90 Å at 125°, and is 21.6 Å high. The slab was cut from the bulk crystal, with 4 atomic layers. The lowest 2 are held at the bulk's places. Its lattice constants are r²SCAN+rVV10's. The clean slab was relaxed in each semilocal method, also from one random shake, which found nothing lower by over 0.02 eV.", "method": {"r²SCAN+rVV10": "Plane-wave PAW in the DFT code, with a cutoff of 510 eV (the middle of a smooth one), 3 × 3 k-points centred on Γ, Gaussian smearing of 0.15 eV extrapolated to zero, and a dipole correction. Sites and saddles were run without spin, unless a test of each found a lower magnetic state. Each site and saddle is converged to 0.03 eV/Å on DFT's own forces, and each saddle's DFT curvature along its path is negative or nearly zero, unless a doubt says otherwise. Forces had an SCF tolerance of 1e-6 eV an atom, which is looser than the default. Each energy had the default, and the program's search for lower electronic states.", "rev-vdW-DF2": "Converged in the same way in the same cell, with a cutoff of 420 eV. Its points began at r²SCAN+rVV10's, and it had no search of its own for other sites or paths.", "RPBE": "Converged in the same way in the same cell, with a cutoff of 420 eV. Its points began at r²SCAN+rVV10's, and it had no search of its own for other sites or paths.", "search": "The learned potential PET-OMat-S v1.0.0, corrected to this case's 13 r²SCAN+rVV10 points, proposed the structures. From 5 unlike places it found 3 sites and traced 4 paths between sites. Exchange with the surface's atoms isn't covered. Every energy here is DFT's, but which sites a saddle joins, and the stability of each point in other directions, rest on that corrected potential.", "left_out": "The energies have no zero-point or thermal part, and no spin–orbit coupling. The cell is neutral, and the surface has no defects but those named."}, "known_errors": ["Against 87 measured barriers on flat faces, mostly of metals, r²SCAN+rVV10's median error is 26% (0.08 eV), more often too high than too low, which misses our mark of 20%. Between cases that share an adatom or a substrate and differ by over 0.1 eV, it has the right order in 169 of 186 pairs, with a mean error of 47% of the mean difference. The measurements have errors too, and those of different laboratories sometimes differ severalfold. Only 9 of them aren't on metals (Ge(001), Si(001), TiO2(110), graphene), and there the median error is 31% (0.09 eV), or 26% in PBEsol.", "Against 26 measured adsorption energies of metal atoms, nearly all on metals, r²SCAN+rVV10's median error is 26% (0.53 eV; always guessing the measured median gives 15%), and it binds too strongly in 21. That misses our mark of 10%.", "A harder search from other starts, begun on another potential, was made for 19 random cases of this sort (4 slower ones, on the less symmetric faces above all, had not ended, and may do worse). It changed 1 of 18 barriers by over 0.03 eV (+0.12 eV), and 3 more had a value in only one of the searches. Rearranged structures are only met by chance, and it met one over 0.1 eV below the usual search's lowest in 4 of those cases. In one its lowest site was 0.1 eV (3%) lower.", "Thicker or wider slabs of this sort weren't tried with an adatom."], "meanings": "An adsorption energy is from the clean slab and the free atom, and is negative where the atom binds. A barrier for hopping is the highest saddle on the lowest route that was found from the adatom's lowest site to a copy of it, less that site's energy. A structure counts as rearranged, and not as a site, if an atom of the slab has left its place, or if the adatom lies over 2 Å below where it would touch the slab from above (by covalent radii).", "energies_eV": {"barrier for hopping, in the easiest direction": {"r²SCAN+rVV10": 0.733, "rev-vdW-DF2": 0.645, "RPBE": 0.626}, "adsorption energy": {"r²SCAN+rVV10": -4.545, "rev-vdW-DF2": -4.443, "RPBE": -3.901}}, "agreement_between_methods": ["The barrier for hopping spans 0.107 eV among these 3 methods, or 16% of their mean size.", "The adsorption energy spans 0.644 eV among these 3 methods, or 15% of their mean size.", "They agree on the sign of each energy that more than one of them gives."], "rates_per_second": {"about": "At 25, 100, 250 and 400 °C, for crossing one copy of that saddle from the site that its barrier counts from, by transition-state theory with no tunnelling or recrossing. Every method takes r²SCAN+rVV10's prefactors, which treat the adatom alone, on a held slab, as a quantum harmonic oscillator. The prefactors haven't been checked against measurements, and an error of 0.1 eV in a barrier changes a rate 49-fold at 25 °C and 5.6-fold at 400 °C.", "hopping, in the easiest direction": {"prefactor": "6.8e12, 6.7e12, 6.6e12, 6.6e12 (from vibrations of 6.9, 8.0 and 8.5 THz at the site, and 6.8 and 10.4 THz across the saddle)", "r²SCAN+rVV10": "2.8e0, 8.4e2, 5.8e5, 2.2e7", "rev-vdW-DF2": "8.5e1, 1.3e4, 4.1e6, 9.8e7", "RPBE": "1.8e2, 2.4e4, 6.2e6, 1.4e8", "fastest_over_slowest": "64, 28, 11, 6.3"}}, "routes_in_r²SCAN+rVV10": {"barrier for hopping, in the easiest direction": "Routes of this height span the whole plane. On the corrected potential one of them has 2 moves, of 1.8 and 1.8 Å, and advances by (-2.9, 0.0) Å."}, "sites_and_saddles_in_r²SCAN+rVV10": {"lowest site": {"nearest_neighbours_A": "2 Ni at 2.21, 2 Al at 2.43", "height_over_the_clean_slab's_outermost_atom_A": 1.36, "most_displaced_atom_of_the_slab": "Ni, by 0.29 Å", "adatom's_Bader_charge_e": -1.14, "adatom's_Hirshfeld_moment_muB": 0.0, "change_in_the_work_function_eV": 0.12, "atoms_around_the_adatom_A": "P 0.00 0.00 0.00; Ni 1.69 0.00 -1.42; Ni -1.69 0.00 -1.42; Al 0.00 -2.03 -1.35; Al 0.00 2.03 -1.35; Al 0.00 0.00 -3.35; Al 2.91 2.06 -1.36; Al -2.91 -2.06 -1.37; Al 2.91 -2.06 -1.36; Al -2.91 2.06 -1.37"}, "saddle of the hop": {"energy_over_the_lowest_site_eV": 0.733, "nearest_neighbours_A": "1 Ni at 2.13, 1 Al at 2.34", "height_over_the_clean_slab's_outermost_atom_A": 1.63, "most_displaced_atom_of_the_slab": "Ni, by 0.23 Å", "adatom's_Bader_charge_e": -1.05, "adatom's_Hirshfeld_moment_muB": 0.0, "change_in_the_work_function_eV": 0.16, "adatom's_rough_share_of_the_motion_along_the_path": 0.86, "atoms_around_the_adatom_A": "P 0.00 0.00 0.00; Ni 0.43 1.05 -1.81; Al -1.02 -1.32 -1.64; Al 1.78 -1.15 -1.55; Ni -2.31 0.85 -1.76; Al -1.01 2.97 -1.63; Ni 0.49 -3.25 -1.84; Al 1.88 2.93 -1.66; Ni 3.29 0.86 -1.84; Al -0.98 0.83 -3.74; Ni 0.44 -1.20 -3.74"}, "other site 1": {"energy_over_the_lowest_site_eV": 0.626, "nearest_neighbours_A": "2 Al at 2.29, 1 Ni at 2.45, 1 Ni at 2.46", "height_over_the_clean_slab's_outermost_atom_A": 1.52, "most_displaced_atom_of_the_slab": "Al, by 0.25 Å", "adatom's_Bader_charge_e": -1.3, "adatom's_Hirshfeld_moment_muB": 0.0, "change_in_the_work_function_eV": 0.14, "atoms_around_the_adatom_A": "P 0.00 0.00 0.00; Al 1.68 0.00 -1.56; Al -1.68 0.00 -1.56; Ni 0.00 1.87 -1.59; Ni 0.00 -1.88 -1.59; Ni 0.00 0.00 -3.62; Ni -2.97 2.05 -1.73; Ni 2.97 2.05 -1.73; Ni -2.97 -2.06 -1.73; Ni 2.97 -2.06 -1.73"}, "other site 2": {"energy_over_the_lowest_site_eV": 0.686, "nearest_neighbours_A": "1 Ni at 2.18, 2 Al at 2.38", "height_over_the_clean_slab's_outermost_atom_A": 1.65, "most_displaced_atom_of_the_slab": "Ni, by 0.17 Å", "adatom's_Bader_charge_e": -1.19, "adatom's_Hirshfeld_moment_muB": 0.0, "change_in_the_work_function_eV": 0.18, "atoms_around_the_adatom_A": "P 0.00 0.00 0.00; Ni 0.00 1.26 -1.78; Al -1.46 -0.94 -1.62; Al 1.46 -0.94 -1.62; Ni 0.00 -2.94 -1.84; Ni 2.88 1.14 -1.85; Ni -2.88 1.14 -1.85; Ni 0.00 -0.91 -3.75; Al 1.44 3.20 -1.67; Al -1.44 3.20 -1.67; Al 1.43 1.11 -3.74; Al -1.43 1.11 -3.74"}}, "clean_surface": {"work_function_eV": {"r²SCAN+rVV10": 4.87, "rev-vdW-DF2": 4.87, "RPBE": 4.61}, "top_layer's_d_band_centre_from_the_Fermi_level_eV": {"r²SCAN+rVV10": {"Ni": -1.64}}}, "free_atom": {"moment_muB": {"r²SCAN+rVV10": 3.0, "rev-vdW-DF2": 3.0, "RPBE": 3.0}}, "run_times": ["r²SCAN+rVV10 relaxation of a clean slab (64 atoms): 407 s on 16 vCPUs (AMD EPYC).", "search for sites and paths on the learned potential PET-OMat-S v1.0.0 (65 atoms): 87 s on 8 vCPUs (AMD EPYC).", "r²SCAN+rVV10 single points that steer the search in the DFT code, 2 runs (65 atoms): 14 to 23 s each on one H100.", "search for sites and paths on the learned potential PET-OMat-S v1.0.0, corrected to the DFT points so far, 3 runs (65 atoms): 90 to 152 s each on 8 vCPUs (AMD EPYC).", "r²SCAN+rVV10 points that settle a minimum, and its search for lower states, in the DFT code, 3 runs (65 atoms): 30 to 38 s each on one H100.", "r²SCAN+rVV10 points that settle a saddle, and its search for lower states, in the DFT code, 2 runs (65 atoms): 40 to 43 s each on one H100.", "r²SCAN+rVV10 single point of a clean slab, with the search for lower states, in the DFT code (64 atoms): 502 s on 16 vCPUs (AMD EPYC).", "r²SCAN+rVV10 states of a free atom in the DFT code (1 atoms): 63 s on 8 vCPUs (AMD EPYC).", "r²SCAN+rVV10 single points for the adatom's vibrations in the DFT code, 2 runs (65 atoms): 18 to 19 s each on one H100.", "rev-vdW-DF2 relaxation of a clean slab, 2 runs (64 atoms): 36 to 160 s each on 16 vCPUs (AMD EPYC).", "rev-vdW-DF2 single point of a clean slab, with the search for lower states, in the DFT code (64 atoms): 246 s on 16 vCPUs (Intel Xeon).", "rev-vdW-DF2 states of a free atom in the DFT code (1 atoms): 26 s on 8 vCPUs (AMD EPYC).", "rev-vdW-DF2 points that settle a minimum, and its search for lower states, in the DFT code (65 atoms): 33 s on one H100.", "rev-vdW-DF2 points that settle a saddle, and its search for lower states, in the DFT code, 2 runs (65 atoms): 26 to 35 s each on one H100.", "RPBE relaxation of a clean slab, 2 runs (64 atoms): 27 to 177 s each on 16 vCPUs (AMD EPYC).", "RPBE single point of a clean slab, with the search for lower states, in the DFT code (64 atoms): 148 s on 16 vCPUs (AMD EPYC).", "RPBE states of a free atom in the DFT code (1 atoms): 13 s on 8 vCPUs (AMD EPYC).", "RPBE points that settle a minimum, and its search for lower states, in the DFT code (65 atoms): 28 s on one H100.", "RPBE points that settle a saddle, and its search for lower states, in the DFT code, 2 runs (65 atoms): 23 to 27 s each on one H100."]}